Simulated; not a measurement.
{"material": "Pb(001) on Al₂O₃(100) (β-gallia structure)", "family": "metal films on oxides and halides", "design": {"metal": "Pb(001)", "substrate": "theta-Al2O3(100)"}, "interface": "Pb(001) on Al₂O₃(100) (β-gallia structure)", "metal_structure": "fcc", "model": "A clean film on a clean face, at 0 K. It is strained to a common cell with at least six of its atoms to a layer, and never to a smaller one or a multiple of that, even where the two lattices match, so it usually meets the face at many different sites. The work of adhesion is the work to part them, or twice the metal's surface energy if that is less. The contact angle follows from it by the Young–Dupré equation.", "method": "r²SCAN+rVV10 with PAW, in the DFT code. The learned potential PET-MAD searched for the face's reconstruction and the film's placing, and DFT relaxed the lowest that it found, with the ceramic's lower half held and the film's outer layers rigid. There is no dipole correction. Each material's crystal, the ceramic's surface energy and the metal's were calculated once beforehand, and aren't among this design's timed runs. The crystals are from the DFT code, and a surface energy whose method isn't given above is from the DFT code.", "check_against_measurements": {"summary": "The work of adhesion was compared with published wetting, mostly read at second hand (Harding 1970, Ogino 1973, Li 1992, Gladkikh 2015, and others). Nearly all is of liquid drops, whose works were divided by 0.78, the median ratio of the liquids' measured tensions to the calculated surface energies. On 46 pairs, changes were 0.73 J/m² off, against 0.84 for predicting none, but changes of substrate alone were no better than predicting none, and Fe, Co and Ni on silica came out about 1 J/m² too low. So the least change is supported only for a change of metal. A single contact angle, fitted to all pairs, does better, at 0.60. Pairs that reacted in the laboratory were left out, though some are allowed here, such as Ti on MgO. The angle was not scored, and the height and the barrier are unchecked. Three pairs that were found later, on Y₂O₃ and BaTiO₃, were missed by 0.4 to 0.6 J/m², and leave those figures nearly as they are. Only 16 of the listed crystals were compared, so the rest are unchecked, as are films of Sb, Bi and compounds.", "properties": {"work of adhesion": {"bar": "missed, with an error in a change of 0.73 J/m² where at most 0.45 was allowed, and 73% of signs right where 80% were needed", "least_change_taken_as_resolved": "0.8 J/m²"}}, "failed": {"a work of adhesion's change between two substrates": "an error in a change of 0.68 J/m², against a bar of 0.45 and 0.60 for predicting no change"}}, "work_of_adhesion_J_per_m2": 0.34, "work_to_part_J_per_m2": 0.34, "work_to_part_before_sides_relax_J_per_m2": 0.34, "work_to_part_by_PET_MAD_J_per_m2": 0.12, "given_back_as_sides_relax_J_per_m2": {"film": 0.0, "ceramic": 0.0}, "contact_angle_degrees": 106, "metal_surface_energy_J_per_m2": 0.47, "ceramic_surface_energy_mean_of_both_faces_J_per_m2": 1.01, "first_layer_above_highest_ceramic_atom_angstrom": 3.25, "first_layer_to_nearest_ceramic_atom": {"Pb–O": {"least_angstrom": 3.31, "mean_angstrom": 3.46, "film_atoms": 8, "film_atoms_near_the_least": 7, "near_means_within_angstrom": 0.35}, "Pb–Al": {"least_angstrom": 3.54, "mean_angstrom": 3.82, "film_atoms": 8, "film_atoms_near_the_least": 4, "near_means_within_angstrom": 0.35}}, "in_the_top_angstrom_of_a_cell_of_the_bare_face": "2 O and 2 Al", "area_angstrom2": 97.8, "film_principal_strains": [0.0653, -0.0648], "angle_as_laid_between_film_shortest_in_plane_bond_and_face_shortest_repeat_degrees": 12.1, "k_mesh": [3, 3, 1], "electron_barrier_with_HSE06_edges_eV": 2.52, "ceramic_HSE06_gap_on_its_mesh_eV": 6.63, "barrier_range_over_the_middle_atoms_eV": 0.23, "barrier_definition": "The bulk's HSE06 conduction edge, lined up on the electrostatic potential at the slab's middle atoms, less the slab's r²SCAN+rVV10 Fermi level. The range is the span of those atoms' line-ups. That span is between single sites of a thin, relaxed slab, and isn't the mean's error. In 173 test designs the innermost atoms alone moved the mean by at most about 0.25 eV.", "crystals": ["Al₂O₃ is indexed in C2/m, with a = 11.780 Å, b = 2.905 Å, c = 5.611 Å, β = 104.1°, as DFT relaxed it. It started from the Crystallography Open Database's entry 1200005, which PET-MAD relaxed first."], "structure_relaxed_by_PET_MAD": {"cell_angstrom": [[8.714, 5.611, 0.0], [-8.714, 5.611, 0.0], [0.0, 0.0, 31.826]], "elements": ["O", "O", "O", "O", "O", "O", "O", "O", "O", "O", "O", "O", "Al", "Al", "Al", "Al", "Al", "Al", "Al", "Al", "Al", "Al", "Al", "Al", "O", "O", "O", "O", "O", "O", "O", "O", "O", "O", "O", "O", "Al", "Al", "Al", "Al", "Al", "Al", "Al", "Al", "Al", "Al", "Al", "Al", "O", "O", "O", "O", "O", "O", "O", "O", "O", "O", "O", "O", "O", "O", "O", "O", "O", "O", "O", "O", "O", "O", "O", "O", "Al", "Al", "Al", "Al", "Al", "Al", "Al", "Al", "Al", "Al", "Al", "Al", "O", "O", "O", "O", "O", "O", "O", "O", "O", "O", "O", "O", "Al", "Al", "Al", "Al", "Al", "Al", "Al", "Al", "Al", "Al", "Al", "Al", "O", "O", "O", "O", "O", "O", "O", "O", "O", "O", "O", "O", "Pb", "Pb", "Pb", "Pb", "Pb", "Pb", "Pb", "Pb", "Pb", "Pb", "Pb", "Pb", "Pb", "Pb", "Pb", "Pb", "Pb", "Pb", "Pb", "Pb", "Pb", "Pb", "Pb", "Pb", "Pb", "Pb", "Pb", "Pb", "Pb", "Pb", "Pb", "Pb"], "positions_angstrom": [[2.905, 2.686, 5.5], [-2.905, 8.298, 5.5], [0.0, 2.686, 5.5], [-0.0, 8.298, 5.5], [2.905, 8.298, 5.5], [-2.905, 2.686, 5.5], [-5.81, 5.85, 5.529], [-2.905, 5.85, 5.529], [0.0, 0.238, 5.529], [0.0, 5.85, 5.529], [2.905, 5.85, 5.529], [5.81, 5.85, 5.529], [-4.357, 7.078, 5.748], [-1.452, 7.078, 5.748], [1.452, 1.467, 5.748], [1.452, 7.078, 5.748], [4.357, 7.078, 5.748], [-1.452, 1.467, 5.748], [2.905, 4.261, 6.349], [5.809, 4.261, 6.349], [-0.0, 4.261, 6.349], [-0.0, 9.872, 6.349], [-5.81, 4.261, 6.349], [-2.905, 4.261, 6.349], [4.357, 4.24, 7.364], [-1.453, 9.852, 7.364], [1.452, 4.24, 7.364], [1.452, 9.852, 7.364], [-4.357, 4.24, 7.364], [-1.453, 4.24, 7.364], [-4.357, 7.108, 7.562], [-1.453, 7.108, 7.562], [1.452, 1.496, 7.562], [1.452, 7.108, 7.562], [4.357, 7.108, 7.562], [-1.453, 1.496, 7.562], [-5.81, 7.07, 8.522], [-2.905, 7.07, 8.522], [-0.0, 1.459, 8.522], [-0.0, 7.07, 8.522], [2.905, 7.07, 8.522], [5.809, 7.07, 8.522], [4.357, 4.338, 9.262], [-1.452, 9.95, 9.262], [1.452, 4.338, 9.262], [1.452, 9.95, 9.262], [-4.357, 4.338, 9.262], [-1.452, 4.338, 9.262], [2.905, 5.516, 9.298], [5.81, 5.516, 9.298], [-0.0, 5.516, 9.298], [0.0, 11.127, 9.298], [-5.81, 5.516, 9.298], [-2.905, 5.516, 9.298], [2.905, 2.982, 9.436], [-2.905, 8.594, 9.436], [-0.0, 2.982, 9.436], [-0.0, 8.594, 9.436], [2.905, 8.594, 9.436], [-2.905, 2.982, 9.436], [4.358, 4.166, 11.201], [-1.452, 9.778, 11.2], [1.454, 4.166, 11.202], [1.453, 9.778, 11.201], [-4.357, 4.167, 11.202], [-1.452, 4.167, 11.202], [-4.356, 7.27, 11.322], [-1.451, 7.27, 11.323], [1.453, 1.659, 11.321], [1.454, 7.27, 11.322], [4.358, 7.27, 11.322], [-1.452, 1.659, 11.321], [2.905, 2.828, 11.374], [-2.904, 8.439, 11.374], [0.001, 2.828, 11.374], [0.001, 8.439, 11.374], [2.906, 8.44, 11.374], [-2.904, 2.829, 11.374], [-4.354, 5.707, 12.084], [-1.45, 5.707, 12.086], [-7.26, 5.707, 12.082], [1.455, 5.707, 12.085], [4.36, 5.706, 12.082], [7.265, 5.707, 12.081], [-5.808, 5.671, 13.064], [-2.903, 5.671, 13.066], [0.002, 0.059, 13.064], [0.003, 5.669, 13.066], [2.909, 5.668, 13.064], [5.813, 5.669, 13.064], [2.905, 2.92, 13.287], [-2.904, 8.534, 13.287], [0.002, 2.919, 13.286], [0.0, 8.534, 13.287], [2.906, 8.533, 13.286], [-2.904, 2.92, 13.286], [4.358, 2.9, 14.286], [-1.452, 8.51, 14.286], [1.453, 2.9, 14.286], [1.453, 8.51, 14.285], [-4.357, 2.9, 14.285], [-1.452, 2.901, 14.284], [-5.805, 5.696, 14.875], [-2.901, 5.697, 14.878], [0.003, 0.084, 14.874], [0.001, 5.695, 14.878], [2.905, 5.695, 14.874], [5.811, 5.696, 14.874], [-4.357, 6.926, 15.125], [-1.451, 6.925, 15.122], [1.452, 1.314, 15.129], [1.456, 6.924, 15.12], [4.36, 6.924, 15.124], [-1.453, 1.314, 15.127], [4.36, 4.474, 15.153], [-1.449, 10.086, 15.155], [1.455, 4.473, 15.15], [1.454, 10.086, 15.151], [-4.357, 4.476, 15.147], [-1.451, 4.474, 15.146], [-3.05, 5.28, 18.74], [4.58, 3.14, 18.674], [1.312, 2.453, 18.67], [0.228, 5.941, 18.74], [-0.876, 9.486, 18.676], [3.502, 6.625, 18.729], [-6.325, 4.587, 18.722], [-1.939, 1.695, 18.687], [-4.128, 3.14, 21.031], [-5.22, 6.677, 21.062], [0.228, 0.35, 21.05], [-0.866, 3.821, 21.042], [-1.945, 7.377, 21.053], [2.406, 4.522, 21.059], [1.319, 8.066, 21.036], [5.677, 5.224, 21.054], [-3.05, 5.26, 23.849], [4.575, 3.155, 23.849], [1.308, 2.454, 23.849], [0.218, 5.961, 23.849], [-0.871, 9.468, 23.849], [3.486, 6.662, 23.849], [-6.318, 4.558, 23.849], [-1.96, 1.753, 23.849], [-4.139, 3.155, 26.326], [-5.228, 6.662, 26.326], [0.218, 0.35, 26.326], [-0.871, 3.857, 26.326], [-1.96, 7.364, 26.326], [2.397, 4.558, 26.326], [1.308, 8.065, 26.326], [5.665, 5.26, 26.326]]}, "structure_relaxed_by_DFT": {"cell_angstrom": [[8.714, 5.611, 0.0], [-8.714, 5.611, 0.0], [0.0, 0.0, 31.826]], "elements": ["O", "O", "O", "O", "O", "O", "O", "O", "O", "O", "O", "O", "Al", "Al", "Al", "Al", "Al", "Al", "Al", "Al", "Al", "Al", "Al", "Al", "O", "O", "O", "O", "O", "O", "O", "O", "O", "O", "O", "O", "Al", "Al", "Al", "Al", "Al", "Al", "Al", "Al", "Al", "Al", "Al", "Al", "O", "O", "O", "O", "O", "O", "O", "O", "O", "O", "O", "O", "O", "O", "O", "O", "O", "O", "O", "O", "O", "O", "O", "O", "Al", "Al", "Al", "Al", "Al", "Al", "Al", "Al", "Al", "Al", "Al", "Al", "O", "O", "O", "O", "O", "O", "O", "O", "O", "O", "O", "O", "Al", "Al", "Al", "Al", "Al", "Al", "Al", "Al", "Al", "Al", "Al", "Al", "O", "O", "O", "O", "O", "O", "O", "O", "O", "O", "O", "O", "Pb", "Pb", "Pb", "Pb", "Pb", "Pb", "Pb", "Pb", "Pb", "Pb", "Pb", "Pb", "Pb", "Pb", "Pb", "Pb", "Pb", "Pb", "Pb", "Pb", "Pb", "Pb", "Pb", "Pb", "Pb", "Pb", "Pb", "Pb", "Pb", "Pb", "Pb", "Pb"], "positions_angstrom": [[2.905, 2.686, 5.5], [-2.905, 8.298, 5.5], [0.0, 2.686, 5.5], [0.0, 8.298, 5.5], [2.905, 8.298, 5.5], [-2.905, 2.686, 5.5], [-5.81, 5.85, 5.529], [-2.905, 5.85, 5.529], [0.0, 0.238, 5.529], [0.0, 5.85, 5.529], [2.905, 5.85, 5.529], [5.81, 5.85, 5.529], [-4.357, 7.078, 5.748], [-1.452, 7.078, 5.748], [1.452, 1.467, 5.748], [1.452, 7.078, 5.748], [4.357, 7.078, 5.748], [-1.452, 1.467, 5.748], [2.905, 4.261, 6.349], [5.809, 4.261, 6.349], [-0.0, 4.261, 6.349], [-0.0, 9.872, 6.349], [-5.81, 4.261, 6.349], [-2.905, 4.261, 6.349], [4.357, 4.24, 7.364], [-1.453, 9.852, 7.364], [1.452, 4.24, 7.364], [1.452, 9.852, 7.364], [-4.357, 4.24, 7.364], [-1.453, 4.24, 7.364], [-4.357, 7.108, 7.562], [-1.453, 7.108, 7.562], [1.452, 1.496, 7.562], [1.452, 7.108, 7.562], [4.357, 7.108, 7.562], [-1.453, 1.496, 7.562], [-5.81, 7.07, 8.522], [-2.905, 7.07, 8.522], [-0.0, 1.459, 8.522], [-0.0, 7.07, 8.522], [2.905, 7.07, 8.522], [5.809, 7.07, 8.522], [4.357, 4.338, 9.262], [-1.452, 9.95, 9.262], [1.452, 4.338, 9.262], [1.452, 9.95, 9.262], [-4.357, 4.338, 9.262], [-1.452, 4.338, 9.262], [2.905, 5.516, 9.298], [5.81, 5.516, 9.298], [0.0, 5.516, 9.298], [0.0, 11.127, 9.298], [-5.81, 5.516, 9.298], [-2.905, 5.516, 9.298], [2.905, 2.982, 9.436], [-2.905, 8.594, 9.436], [0.0, 2.982, 9.436], [0.0, 8.594, 9.436], [2.905, 8.594, 9.436], [-2.905, 2.982, 9.436], [4.356, 4.165, 11.19], [-1.453, 9.775, 11.189], [1.452, 4.167, 11.192], [1.453, 9.776, 11.19], [-4.357, 4.166, 11.192], [-1.452, 4.168, 11.193], [-4.357, 7.263, 11.306], [-1.452, 7.261, 11.309], [1.453, 1.654, 11.303], [1.452, 7.262, 11.307], [4.357, 7.264, 11.304], [-1.452, 1.654, 11.302], [2.905, 2.823, 11.379], [-2.904, 8.433, 11.38], [0.0, 2.825, 11.38], [-0.0, 8.432, 11.38], [2.904, 8.434, 11.38], [-2.905, 2.825, 11.38], [-4.355, 5.705, 12.091], [-1.452, 5.705, 12.097], [-7.26, 5.706, 12.081], [1.45, 5.705, 12.093], [4.354, 5.705, 12.084], [7.261, 5.706, 12.078], [-5.811, 5.671, 13.055], [-2.906, 5.67, 13.065], [-0.001, 0.059, 13.046], [0.0, 5.669, 13.066], [2.905, 5.668, 13.058], [5.81, 5.668, 13.048], [2.905, 2.917, 13.262], [-2.905, 8.528, 13.262], [0.001, 2.916, 13.262], [-0.001, 8.528, 13.262], [2.905, 8.528, 13.262], [-2.903, 2.917, 13.262], [4.357, 2.896, 14.269], [-1.453, 8.505, 14.27], [1.453, 2.901, 14.269], [1.452, 8.507, 14.27], [-4.357, 2.9, 14.269], [-1.451, 2.902, 14.27], [-5.808, 5.694, 14.877], [-2.904, 5.694, 14.893], [0.001, 0.083, 14.863], [-0.001, 5.695, 14.895], [2.903, 5.694, 14.881], [5.808, 5.693, 14.865], [-4.363, 6.925, 15.093], [-1.454, 6.926, 15.094], [1.448, 1.312, 15.088], [1.456, 6.926, 15.091], [4.364, 6.922, 15.082], [-1.451, 1.31, 15.082], [4.362, 4.471, 15.115], [-1.453, 10.085, 15.11], [1.458, 4.47, 15.119], [1.447, 10.085, 15.107], [-4.363, 4.471, 15.112], [-1.452, 4.469, 15.118], [-3.066, 5.349, 18.416], [4.57, 3.161, 18.311], [1.322, 2.408, 18.316], [0.232, 5.933, 18.42], [-0.899, 9.535, 18.332], [3.523, 6.545, 18.403], [-6.353, 4.681, 18.387], [-1.913, 1.62, 18.35], [-4.145, 3.144, 20.596], [-5.21, 6.719, 20.703], [0.226, 0.362, 20.705], [-0.897, 3.809, 20.641], [-1.934, 7.412, 20.679], [2.374, 4.495, 20.69], [1.322, 8.092, 20.621], [5.662, 5.206, 20.703], [-3.046, 5.257, 23.379], [4.579, 3.153, 23.379], [1.311, 2.451, 23.379], [0.222, 5.958, 23.379], [-0.868, 9.466, 23.379], [3.49, 6.66, 23.379], [-6.314, 4.556, 23.379], [-1.957, 1.75, 23.379], [-4.135, 3.153, 25.856], [-5.225, 6.66, 25.856], [0.222, 0.347, 25.856], [-0.868, 3.854, 25.856], [-1.957, 7.361, 25.856], [2.4, 4.556, 25.856], [1.311, 8.063, 25.856], [5.668, 5.257, 25.856]]}, "run_times": ["search of a film's placings with PET-MAD (152 atoms): 63 s on 16 vCPUs (AMD EPYC).", "r²SCAN+rVV10 relaxation of a slab, 5 runs (32 to 152 atoms): 28 to 319 s each on 16 vCPUs (AMD EPYC).", "r²SCAN+rVV10 relaxation of a joined cell (152 atoms): 230 s on 16 vCPUs (AMD EPYC).", "r²SCAN+rVV10 relaxation of a bare slab, 2 runs (120 atoms): 65 to 87 s each on 16 vCPUs (AMD EPYC).", "r²SCAN+rVV10 relaxation of a bare film in the DFT code, 2 runs (32 atoms): 75 to 82 s each on 16 vCPUs (AMD EPYC).", "r²SCAN+rVV10 single point of a crystal (10 atoms): 7 s on 16 vCPUs (AMD EPYC).", "HSE06 single point of a crystal (10 atoms): 13 s on 16 vCPUs (AMD EPYC).", "r²SCAN+rVV10 single point of a joined cell (152 atoms): 70 s on 16 vCPUs (AMD EPYC)."]}